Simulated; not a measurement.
{"formula": "MnGe5Cl12", "space_group": "C2/m", "property": "relaxed structure and formation energy", "method": {"name": "r²SCAN+U+rVV10 (U = 1.7 eV on Mn)", "program": "dft", "known_error": "On oxides and halides with a U in our tests, it missed measured formation enthalpies by 0.03 eV per atom and volumes by 2% on average. Its competing phases and elements may have used any of our builds. Put on one zero, their energies agreed within 0.13 meV per atom in nine of ten, but about one magnetic run in fifty ended in another state."}, "notes": ["A learned potential took the relaxation's first steps, and DFT finished it. No distortion of lower symmetry was looked for, except any that an order of spins or orbitals brings, so the crystal may be unstable against one.", "The hull is built from a list of measured and predicted phases of these elements, in the same method. Most of those were relaxed by a learned potential and then loosely by DFT, which in a few left the potential's cell as it was.", "The energies of the metals with a U, and of O₂, F₂ and Cl₂, each have a shift that is fitted to measured formation enthalpies.", "A label such as Ge1 counts that element's sites, in the structure's order.", "The formation energy is relative to Mn's fitted energy, diamond Ge and Cl₂'s fitted energy.", "Our list of phases has no other structure of this formula, so none was compared.", "In our tests on five chlorides and bromides, the gap in r²SCAN with a U was up to 1.5 eV too narrow.", "r²SCAN+U+rVV10 can choose the wrong magnetic order, or give one to a crystal that really has none."], "caution": "Some of these results are doubtful; see the notes after them.", "values": {"formation_energy_eV_per_atom": -0.935, "energy_above_hull_meV_per_atom": 78, "band_gap_eV": 2.86, "density_g_per_cm3": 3.12, "volume_Å3_per_atom": 24.94, "magnetic_order": "ferromagnetic", "kind_of_order_is_decided_in_this_method": false, "net_moment_μB_per_formula_unit": 5.0, "dimensions_of_bonding": 2, "is_polar": false, "nearest_neighbours_Å": {"Mn–Cl": 2.55, "Ge–Cl": 2.67}, "neighbours": {"Mn": "6 Cl at 2.55 Å [MnCl₆ octahedron]", "Ge1, Ge2 and Ge3": "6 Cl at 2.67 to 2.68 Å [GeCl₆ octahedron, angles 83 to 95°]", "Cl1 and Cl4": "3 Ge at 2.67 to 2.68 Å", "Cl2 and Cl3": "1 Mn at 2.55 Å and 2 Ge at 2.68 Å"}, "shortest_distances_of_other_pairs_Å": {"Ge–Ge": 3.84, "Mn–Ge": 3.84}, "lowest_mixture_of_other_formulas": [{"formula": "GeCl4", "space_group": "P2_1/c", "share_of_atoms": 0.694, "formation_energy_eV_per_atom": -1.065, "structure_is_from": "the Materials Project"}, {"formula": "MnCl2", "space_group": "R-3m", "share_of_atoms": 0.167, "formation_energy_eV_per_atom": -1.635, "structure_is_from": "the Materials Project"}, {"formula": "Ge", "share_of_atoms": 0.139}], "energy_above_that_mixture_meV_per_atom": 78}, "structure": {"cell": {"a": 6.66, "b": 11.536, "c": 11.896, "beta": 100.75}, "sites": [["Mn", "2a", 0, 0, 0], ["Ge", "2d", 0, 0.5, 0.5], ["Ge", "4g", 0, 0.3333, 0], ["Ge", "4h", 0, 0.1668, 0.5], ["Cl", "4i", 0.124, 0, 0.3733], ["Cl", "4i", 0.2781, 0, 0.8785], ["Cl", "8j", 0.1998, 0.1595, 0.1215], ["Cl", "8j", 0.1243, 0.3336, 0.372]], "relaxed_in": "r²SCAN+U+rVV10 (U = 1.7 eV on Mn)", "before_relaxation": {"source": "a calculated one from the Alexandria database", "space_group": "C2/m", "cell": {"a": 6.761, "b": 11.711, "c": 13.269, "beta": 90.16}, "sites": [["Mn", "2a", 0, 0, 0], ["Ge", "2d", 0, 0.5, 0.5], ["Ge", "4g", 0, 0.3341, 0], ["Ge", "4h", 0, 0.1666, 0.5], ["Cl", "4i", 0.1661, 0, 0.3878], ["Cl", "4i", 0.3197, 0, 0.8934], ["Cl", "8j", 0.1588, 0.1571, 0.1059], ["Cl", "8j", 0.1662, 0.3333, 0.3877]]}}, "notes_on_the_results": {"notes": ["Another state ties with parallel spins, which are shown by convention.", "The lowest orders that were compared lie within 1 meV per magnetic atom of each other, so in this method the crystal would order only below about 10 K, if at all, unless other pairs of spins couple more strongly.", "Through its 6 Cl, Mn shares edges with 6 Ge. Through their 6 Cl, Ge1 and Ge3 each share edges with 6 Ge. Through its 6 Cl, Ge2 shares edges with 3 Mn and 3 Ge.", "The strongest bonds, judged by their lengths, form layers, and the shortest contact between those is Cl–Cl at 3.63 Å.", "The magnetic order is undecided, since the lowest states are too close to rank with confidence.", "Occupations of the d shells' natural orbitals, out of 1 for each spin, with U = 1.7 eV on Mn: Mn, majority 1.00 × 5 and minority 0.09 × 2, 0.03 × 2, 0.02.", "Whether the band gap is direct is left open, since the calculated cell is nearly 3 copies of a smaller one, whose bands it folds together."]}, "run_times": {"relaxation_and_ground_state": ["The learned potential PET-OMat, first guess at the structure, which DFT may not use (18 atoms): 9 s on 4 vCPUs (Intel Xeon).", "r²SCAN+U+rVV10 single point, 4 runs (18 atoms, spin-polarised): from 28 s (18 k-points, light settings) to 33 s (16 k-points, light settings) on 4 vCPUs (Intel Xeon), summing to 2.1 min.", "r²SCAN+U+rVV10 single point, 11 runs (spin-polarised, light settings): from 9 s (18 atoms, 24 k-points) to 23 s (36 atoms, 24 k-points) on 16 vCPUs (Intel Xeon), summing to 2.7 min.", "r²SCAN+U+rVV10 relaxation, 5 runs (spin-polarised): from 18 s (18 atoms, 24 k-points, 2 steps) to 59 s (36 atoms, 48 k-points, 2 steps) on 16 vCPUs (Intel Xeon), summing to 2.9 min.", "r²SCAN+U+rVV10 single point with band energies, 2 runs (18 atoms, 96 k-points, spin-polarised): 24 s (bands at 30 k-points) and 46 s (bands at 67 k-points) on 16 vCPUs (Intel Xeon).", "Together these used 2.0 vCPU-hours."]}}